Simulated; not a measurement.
{"material": "amorphous SiO₂/largely crystalline HfO₂ with an oxide layer of 50% Dy and 50% Hg", "family": "dipole layers between amorphous silica and largely crystalline hafnia", "design": {"dopant": "Hg", "codopant": "Dy", "share": 50}, "added_cations_1e14_per_cm2": {"Dy": 3.63, "Hg": 3.63}, "method": "Learned potentials made this structure. NEP89 quenched the two films, and PET-MAD relaxed them, and then, with every mass set to 25 u, melted the middle of the stack at 5000 K, held it at 3200 K for 4.5 ps, cooled it to 1400 K in 9 ps and then to 100 K, and relaxed it. r²SCAN in our DFT code at 500 eV (PAW, Γ point, dipole correction) then relaxed it for up to 12 steps, towards 0.12 eV/Å. Atoms tagged 0 stayed where the potentials put them, and those tagged 2 moved as one body. The undoped stacks' and crystalline oxides' values were calculated beforehand in our DFT code, with the same PAW files. A threshold shift is the vacuum step of a blank, which is the same stack with a layer of HfO₂, less this stack's. The learned potential is poor for open 4f shells, so it melted Y in place of Dy, and only the DFT relaxation tells the two apart. There Dy is trivalent, with its 4f electrons held in the core, so their levels are left out of the gap.", "check_against_measurements": "This method missed its check: for six elements, differences between mean shifts were 0.32 V off, where 0.25 was allowed and predicting no change gives 0.44. That supports a large change's direction, and not its size. The other quantities are unchecked. Measured with Dy alone, in other stacks: about −0.25 V from a 1 nm cap, of which an unknown share reached the interface (Van Elshocht et al., Journal of Vacuum Science and Technology B 27, 209, 2009). No measured shift was compared for Hg.", "limits": "There is no silicon channel, gate metal or fixed charge, and the layer was put at the interface by hand. The potentials have no explicit long-range electrostatics. PET-MAD's energies favour large dipoles more than r²SCAN's do, so it probably exaggerates differences between layers. The slab's free faces can set its gap. The melt's height is fixed by an assumed volume for each oxide, which the added thickness mostly repeats.", "note": "This is one small glass. Its step scatters from glass to glass by 0.6 to 1.2 V, depending on the layer, so only the mean of many is a prediction. A state's shares are as our DFT code divides it among the atoms, and another division would give other shares.", "caution": "Some of these results are doubtful; see the notes after them.", "zero_of_the_shifts": "The blank only adds HfO₂ to HfO₂, which should shift nothing, yet its vacuum step lies 0.26 ± 0.05 V from that of the stack with no layer, for an unknown cause. So the zero of these shifts is unsure by about that much, and those from the blank were mostly more negative than the measured ones.", "left_out_of_the_mean_because": "the gap was under 0.2 eV", "r2SCAN": {"vacuum_step_hafnia_less_silica_eV": 0.825, "slab_gap_eV": 0.031, "highest_filled_state_shares": {"Si": 0.0, "O": 0.95, "Hf": 0.04, "Dy": 0.0, "Hg": 0.0}, "lowest_empty_state_shares": {"Si": 0.03, "O": 0.47, "Hf": 0.0, "Dy": 0.0, "Hg": 0.49}, "threshold_shift_V": -2.198, "largest_force_left_eV_per_angstrom": 0.096, "dopants": {"Dy": {"effective_coordination_number": 5.14, "oxygen_bond_angstrom": 2.254, "share_of_its_oxygens_on_Si": 0.33, "share_of_its_oxygens_on_Hf": 0.78}, "Hg": {"effective_coordination_number": 2.19, "oxygen_bond_angstrom": 2.111, "share_of_its_oxygens_on_Si": 0.75, "share_of_its_oxygens_on_Hf": 0.25}}, "Si_O_Si_bridges": 43, "oxygens_on_one_Si": 11, "O_O_bonds": 0}, "structure_from_the_learned_potentials": {"cell_angstrom": [10.5, 10.5, 29.0], "elements": "Si Si Si O Si O Si O O O O Si Si Si Si O O Si O Si Si O O Si O Si O O Si O O Si O Si O Si Si O Si Si Si O O O O O O O O Si O O O O Si O O O O O O O O O O O O O O O O O O Hf Hf O O O O O O O O O Hf O O O O O O O O Hf O O O Hf O Hf O O Hf O Hf Hf Hf O O O Hf O O Hf Hf O O Hf O O Hf Hf O O O Hf Hf O O Hf Hf O Hf O O O O Hf Hf O O Hf O O O O O O Dy Dy Dy O Dy O O Hg O O Hg O Hg Hg", "tags": "101111000111011101011101101001101000010001110000010101001001000001010111211112112111222122212111221211221122222222112222112121111211212112121221111111111111111111", "positions_angstrom": [[6.487, 10.241, 14.642], [4.583, 10.281, 6.193], [6.325, 7.312, 11.225], [3.136, 1.208, 10.145], [0.239, 8.941, 11.979], [5.099, 7.764, 12.153], [7.96, 3.932, 8.579], [3.571, 0.845, 5.435], [2.392, 4.998, 7.697], [5.756, 0.76, 13.588], [5.786, 6.758, 9.765], [8.332, 5.219, 11.192], [2.43, 1.911, 5.952], [8.823, 8.505, 14.352], [4.184, 2.497, 10.686], [7.959, 1.374, 12.248], [4.439, 0.126, 7.796], [2.74, 5.212, 11.229], [9.932, 1.533, 7.452], [0.132, 3.698, 12.248], [9.293, 1.149, 11.368], [7.346, 8.532, 10.911], [4.771, 2.489, 8.974], [6.502, 1.961, 12.717], [8.048, 3.959, 10.209], [3.667, 1.329, 8.598], [2.857, 6.344, 10.001], [2.744, 3.464, 5.524], [8.448, 7.494, 6.75], [1.83, 8.794, 12.266], [8.122, 7.177, 14.938], [3.612, 7.319, 6.48], [1.239, 4.554, 11.408], [7.721, 10.218, 6.012], [0.664, 5.128, 5.832], [2.115, 6.365, 8.529], [6.062, 6.389, 8.219], [10.228, 10.49, 11.996], [2.249, 4.91, 6.072], [8.604, 1.15, 8.305], [9.87, 1.815, 5.848], [5.318, 9.247, 15.324], [10.456, 8.401, 10.463], [8.872, 6.35, 10.206], [9.361, 3.34, 5.51], [0.924, 1.578, 5.383], [7.606, 2.42, 8.12], [9.434, 7.773, 8.028], [8.337, 8.736, 5.71], [9.942, 7.264, 9.457], [4.711, 6.505, 7.359], [5.644, 2.008, 11.311], [7.852, 10.403, 7.624], [9.878, 8.168, 13.137], [9.651, 4.77, 6.254], [9.295, 4.494, 7.827], [0.603, 6.276, 9.0], [6.132, 10.405, 5.666], [3.072, 6.178, 5.424], [0.51, 3.117, 13.687], [4.128, 8.732, 5.894], [7.008, 7.414, 7.444], [8.808, 6.131, 5.92], [6.715, 4.896, 8.208], [2.352, 7.602, 7.49], [10.186, 2.484, 11.273], [8.712, 0.802, 5.268], [3.335, 2.301, 12.392], [2.51, 1.845, 7.579], [8.865, 0.768, 9.84], [7.089, 5.974, 11.958], [3.78, 4.068, 10.743], [8.652, 1.655, 23.658], [1.936, 6.873, 20.108], [5.859, 10.35, 19.541], [2.175, 6.727, 18.219], [2.301, 1.615, 19.206], [8.621, 3.406, 21.704], [5.48, 6.383, 14.808], [9.275, 4.481, 15.649], [0.967, 8.641, 23.732], [4.946, 8.759, 20.122], [4.986, 5.145, 20.095], [6.389, 2.843, 18.613], [4.776, 5.143, 22.188], [8.655, 8.648, 23.668], [8.619, 10.395, 21.712], [4.967, 6.624, 17.624], [5.896, 3.397, 21.892], [3.406, 1.648, 23.67], [8.624, 6.906, 21.702], [0.763, 5.261, 20.228], [0.651, 6.9, 21.902], [1.235, 3.372, 19.612], [9.042, 1.88, 17.19], [7.265, 5.702, 16.892], [3.407, 8.639, 23.658], [7.365, 6.897, 23.284], [10.259, 1.741, 19.993], [10.032, 5.152, 22.189], [2.62, 9.648, 14.834], [4.791, 4.063, 17.177], [7.36, 3.401, 23.284], [3.372, 6.877, 21.71], [6.282, 7.42, 16.4], [1.128, 10.473, 19.391], [10.032, 8.646, 22.201], [3.366, 10.4, 21.713], [3.367, 3.388, 21.704], [3.405, 5.134, 23.664], [10.032, 1.649, 22.196], [0.965, 1.65, 23.726], [0.962, 5.149, 23.722], [7.363, 10.399, 23.292], [6.102, 4.882, 18.558], [0.05, 3.79, 18.042], [0.644, 3.399, 21.906], [2.116, 10.395, 23.302], [6.216, 8.644, 23.716], [0.645, 10.396, 21.918], [8.402, 2.464, 18.942], [3.258, 5.508, 17.033], [6.211, 5.148, 23.713], [9.596, 9.276, 15.57], [8.652, 5.156, 23.655], [9.217, 5.345, 17.47], [4.181, 2.384, 18.284], [4.844, 1.481, 20.104], [2.14, 4.261, 15.809], [2.115, 6.891, 23.295], [3.651, 10.294, 16.522], [10.364, 10.049, 17.992], [4.775, 1.648, 22.194], [10.025, 7.044, 17.528], [6.213, 1.654, 23.717], [7.762, 0.509, 19.075], [7.164, 8.831, 17.544], [4.783, 8.643, 22.191], [8.489, 10.303, 17.19], [5.891, 10.398, 21.908], [2.666, 7.017, 15.725], [2.116, 3.395, 23.293], [5.897, 6.893, 21.893], [8.164, 4.576, 19.04], [7.562, 9.375, 13.79], [6.61, 3.33, 13.508], [9.289, 4.707, 12.401], [2.401, 9.63, 17.874], [3.746, 7.507, 13.904], [0.257, 2.99, 15.898], [7.378, 5.132, 14.449], [0.993, 8.598, 20.165], [1.007, 8.259, 16.7], [2.791, 4.033, 18.596], [5.044, 0.415, 17.816], [5.955, 10.067, 10.341], [3.202, 1.666, 16.539], [7.272, 0.548, 15.757], [2.841, 0.591, 13.399], [3.104, 5.798, 12.673], [3.492, 9.073, 10.775], [3.005, 3.691, 14.019]]}, "structure_after_r2SCAN": {"cell_angstrom": [10.5, 10.5, 29.0], "elements": "Si Si Si O Si O Si O O O O Si Si Si Si O O Si O Si Si O O Si O Si O O Si O O Si O Si O Si Si O Si Si Si O O O O O O O O Si O O O O Si O O O O O O O O O O O O O O O O O O Hf Hf O O O O O O O O O Hf O O O O O O O O Hf O O O Hf O Hf O O Hf O Hf Hf Hf O O O Hf O O Hf Hf O O Hf O O Hf Hf O O O Hf Hf O O Hf Hf O Hf O O O O Hf Hf O O Hf O O O O O O Dy Dy Dy O Dy O O Hg O O Hg O Hg Hg", "tags": "101111000111011101011101101001101000010001110000010101001001000001010111211112112111222122212111221211221122222222112222112121111211212112121221111111111111111111", "positions_angstrom": [[6.873, 10.355, 14.496], [4.583, 10.281, 6.193], [6.461, 7.451, 11.088], [3.316, 1.047, 10.168], [0.431, 9.118, 11.784], [5.274, 8.17, 11.927], [7.96, 3.932, 8.579], [3.571, 0.845, 5.435], [2.392, 4.998, 7.697], [6.084, 0.92, 13.516], [5.788, 6.812, 9.742], [8.394, 5.31, 11.178], [2.43, 1.911, 5.952], [9.132, 8.622, 14.158], [4.309, 2.476, 10.667], [8.252, 1.638, 12.224], [4.439, 0.126, 7.796], [2.977, 5.279, 11.195], [9.932, 1.533, 7.452], [0.309, 3.837, 12.152], [9.537, 1.353, 11.282], [7.454, 8.652, 10.597], [4.771, 2.489, 8.974], [6.759, 2.15, 12.658], [8.067, 4.045, 10.208], [3.667, 1.329, 8.598], [2.987, 6.384, 9.918], [2.744, 3.464, 5.524], [8.448, 7.494, 6.75], [2.023, 9.009, 12.024], [8.374, 7.322, 14.711], [3.612, 7.319, 6.48], [1.449, 4.735, 11.424], [7.721, 10.218, 6.012], [0.664, 5.128, 5.832], [2.115, 6.365, 8.529], [6.062, 6.389, 8.219], [10.449, 10.672, 11.873], [2.249, 4.91, 6.072], [8.604, 1.15, 8.305], [9.87, 1.815, 5.848], [5.722, 9.332, 15.13], [10.575, 8.576, 10.287], [8.929, 6.467, 10.22], [9.361, 3.34, 5.51], [0.924, 1.578, 5.383], [7.606, 2.42, 8.12], [9.434, 7.773, 8.028], [8.337, 8.736, 5.71], [10.0, 7.343, 9.442], [4.711, 6.505, 7.359], [5.894, 1.943, 11.191], [7.852, 10.403, 7.624], [10.133, 8.27, 12.907], [9.651, 4.77, 6.254], [9.295, 4.494, 7.827], [0.635, 6.291, 9.061], [6.132, 10.405, 5.666], [3.072, 6.178, 5.424], [0.7, 3.137, 13.518], [4.128, 8.732, 5.894], [7.008, 7.414, 7.444], [8.808, 6.131, 5.92], [6.715, 4.896, 8.208], [2.352, 7.602, 7.49], [10.402, 2.686, 11.057], [8.712, 0.802, 5.268], [3.646, 2.291, 12.294], [2.51, 1.845, 7.579], [8.937, 0.849, 9.841], [7.167, 6.156, 11.894], [3.931, 4.069, 10.685], [9.12, 1.684, 23.345], [2.389, 6.922, 19.84], [6.331, 10.357, 19.229], [2.557, 6.785, 17.936], [2.78, 1.671, 18.929], [9.09, 3.435, 21.39], [5.812, 6.499, 14.717], [9.609, 4.606, 15.516], [1.436, 8.67, 23.418], [5.366, 8.797, 19.797], [5.332, 5.154, 19.78], [6.841, 2.939, 18.328], [5.245, 5.172, 21.874], [9.124, 8.677, 23.354], [9.088, 10.424, 21.398], [5.33, 6.739, 17.424], [6.365, 3.426, 21.578], [3.875, 1.677, 23.356], [9.093, 6.934, 21.389], [1.213, 5.305, 19.914], [1.12, 6.929, 21.589], [1.705, 3.411, 19.377], [9.472, 1.939, 16.986], [7.689, 5.89, 16.738], [3.876, 8.668, 23.345], [7.834, 6.926, 22.971], [10.749, 1.787, 19.7], [10.5, 5.181, 21.876], [2.997, 9.585, 14.634], [5.249, 4.155, 16.873], [7.829, 3.43, 22.971], [3.841, 6.906, 21.396], [6.659, 7.592, 16.306], [1.596, 10.545, 19.173], [10.5, 8.676, 21.887], [3.835, 10.429, 21.4], [3.836, 3.417, 21.391], [3.874, 5.164, 23.351], [10.501, 1.678, 21.883], [1.434, 1.678, 23.413], [1.431, 5.178, 23.408], [7.832, 10.428, 22.979], [6.526, 4.958, 18.315], [0.422, 3.861, 17.849], [1.113, 3.428, 21.592], [2.585, 10.424, 22.988], [6.685, 8.674, 23.402], [1.114, 10.425, 21.605], [8.848, 2.586, 18.766], [3.66, 5.554, 16.802], [6.679, 5.177, 23.4], [9.945, 9.351, 15.355], [9.121, 5.185, 23.341], [9.642, 5.465, 17.354], [4.645, 2.459, 18.022], [5.326, 1.519, 19.786], [2.465, 4.306, 15.604], [2.584, 6.92, 22.981], [4.052, 10.404, 16.291], [10.825, 10.132, 17.751], [5.244, 1.678, 21.88], [10.354, 7.196, 17.384], [6.682, 1.683, 23.404], [8.223, 0.653, 18.872], [7.488, 9.021, 17.469], [5.252, 8.672, 21.878], [8.945, 10.414, 17.041], [6.36, 10.427, 21.594], [2.934, 6.997, 15.482], [2.584, 3.424, 22.979], [6.366, 6.922, 21.58], [8.556, 4.694, 18.875], [7.906, 9.537, 13.533], [6.726, 3.58, 13.285], [9.426, 4.806, 12.327], [2.842, 9.697, 17.63], [4.137, 7.575, 13.864], [0.547, 3.061, 15.742], [7.671, 5.233, 14.469], [1.435, 8.633, 19.844], [1.412, 8.314, 16.552], [3.208, 4.081, 18.274], [5.464, 0.502, 17.523], [6.524, 10.426, 10.767], [3.605, 1.757, 16.23], [7.703, 0.631, 15.581], [3.151, 0.56, 13.268], [3.508, 5.962, 12.515], [3.576, 8.797, 10.56], [3.334, 3.627, 13.924]]}, "notes_on_the_results": {"known_limit": "Where our DFT code holds a lanthanide's 4f shell in the core, it uses pslibrary's PAW files with an added f projector. That projector was set by agreement with VASP, so a repeat in VASP isn't wholly independent. "}, "run_times": ["melt and quench of 2 cells with the learned potential PET-MAD, 64 runs (162 atoms): 2,277 to 5,205 s each on 4 vCPUs (AMD EPYC, Intel Xeon).", "r²SCAN relaxation in our DFT code, 122 runs (162 atoms): 187 to 1,549 s each on 16 vCPUs (AMD EPYC, Intel Xeon).", "HSE06 single point in our DFT code, 3 runs (162 atoms): 560 to 1,473 s each on 16 vCPUs (AMD EPYC, Intel Xeon)."]}